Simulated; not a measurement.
{"formula": "BP", "space_group": "F-43m", "property": "the optical frequencies, with the atoms that move in each", "method": {"name": "lattice dynamics at Γ, starting from the crystal as relaxed in optB88-vdW", "program": "VASP 6.6.1", "run_in": "optB88-vdW", "as_run": ["VASP calculated the vibrations at Γ from displacements in optB88-vdW, for the relaxed crystal."], "in_general": "The harmonic frequencies at the zone centre of the primitive cell are calculated in the ground state's own method and magnetic order, for a metal or an insulator. They leave out the longitudinal shift, anharmonicity and the rest of the zone, so they can't show that a crystal is stable. Against 15 or more crystals' measurements, r²SCAN's and HSE06's highest frequency was typically 2 or 3% off, more if soft. Our DFT code gives the force constants, or VASP the forces on displaced atoms, from which our own scripts take them. The scripts impose the crystal's symmetry and the acoustic sum rule, and find the modes."}, "notes": ["VASP calculated the vibrations at Γ from displacements in optB88-vdW, for the relaxed crystal."], "values": {"lowest_optical_vibration_at_Γ_in_cm⁻¹": 795, "highest_vibration_at_Γ_without_the_longitudinal_shift_in_cm⁻¹": 795}, "structure": {"cell": {"a": 4.553}, "sites": [["B", "4a", 0, 0, 0], ["P", "4c", 0.25, 0.25, 0.25]], "relaxed_in": "optB88-vdW", "starting_structure": "a measured one from the Crystallography Open Database"}, "notes_on_the_results": {"notes": ["Optical vibrations at Γ in cm⁻¹: 795 (×3). Its kinetic energy is 74% B and 26% P. In a polar crystal these are the transverse frequencies.", "Each element's frequency in cm⁻¹, if one of its atoms moved in every primitive cell, all in step, with the other atoms held, as a root mean square over sites and directions: B 685 and P 404. That leaves out the forces between an atom and its own copies, the nearest 3.2 Å away, so an atom that moved alone could be far faster. The root mean square of all the frequencies at Γ, with the three acoustic ones as zero, is 562 cm⁻¹."]}, "run_times": {"this_calculation": ["VASP, optB88-vdW forces in one displaced cell for Γ phonons, 2 runs (2 atoms, 7×7×7 k-mesh): 9 to 10 s each on 16 vCPUs (AMD EPYC)."]}}